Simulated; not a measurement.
{"formula": "CaZnSn", "space_group": "P6_3/mmc", "property": "surface energy and work function", "of": {"face": "(1 0 -1 0)", "termination": "Zn (out of ZnSn), with Sn (out of ZnSn) at 1.31 Å and 2 Ca at 2.62 Å beneath it as cut"}, "method": {"name": "r²SCAN on a slab", "program": "dft", "known_error": "In our r²SCAN tests, work functions were 0.2 eV too low on average and up to 0.7 (37 faces of 16 crystals), and five elements' mean surface energies within 21% of measurement; compounds' are untested."}, "notes": ["The surface stress is rough: in our test on one face of a metal, it went from 0.8 to 1.9 N/m with the mesh and the thickness.", "The cut isn't flat, but goes round some atoms.", "The cut breaks 20.9 Ca–Zn (3.36 Å), 10.4 Ca–Sn (3.36 Å) and 5.2 Zn–Sn (2.62 Å) bonds per nm², for the two new faces together.", "The slab is bare and stoichiometric. A learned potential (PET-OMat) chose its cut and starting positions, from which r²SCAN relaxed it, with its middle held. A reconstruction may have been missed, and no other thickness was tried.", "The values leave out spin–orbit coupling.", "The remaining notes are on the crystal's structure and ground state.", "A real form can lie above another if it is made at high pressure or temperature. DFT can also misrank two forms, as r²SCAN puts rutile above anatase, and hcp Co above bcc."], "caution": "Some of these results are doubtful; see the notes after them.", "structure": {"cell": {"a": 4.538, "c": 8.436}, "sites": [["Ca", "2a", 0, 0, 0], ["Zn", "2c", "1/3", "2/3", 0.25], ["Sn", "2d", "1/3", "2/3", 0.75]], "relaxed_in": "r²SCAN", "starting_structure": "a calculated one from the Materials Project", "slab": {"atoms": 24, "thickness_A": 15.7, "surface_cell": {"a": 4.54, "b": 8.44, "gamma": 90.0}}}, "values": {"surface_energy_J_per_m2": 0.89, "work_function_eV": 3.39, "tensile_surface_stress_averaged_over_directions_N_per_m": 0.0, "outer_atoms_move_out_from_slab_middle_A": {"Zn": -0.29}}, "ground_state": {"method": "r²SCAN", "program": "dft", "energy_above_hull_meV_per_atom": 24, "magnetic_order": "none"}, "notes_on_the_results": {"notes": ["Relaxed in a learned potential, the crystal itself gains a little by distorting, which may have lowered this surface energy by up to 0.05 J/m².", "Another cut of this face gives 1.01 J/m².", "The remaining notes are on the crystal's structure and ground state.", "The crystal lies 24 meV per atom above another structure of this formula, a measured one (COD 1527393) in space group P6_3mc."]}, "run_times": {"this_property": ["The learned potential PET-OMat, first guess at the structure, which DFT may not use (6 atoms): 11 s on 4 vCPUs (AMD EPYC).", "The learned potential PET-OMat, screening and relaxations of candidate slabs, 4 runs (at most 112 atoms): from 22 s (1 face) to 3.5 min (13 faces) on 16 vCPUs (Intel Xeon), summing to 5.5 min.", "r²SCAN relaxation in a fixed cell, 4 runs (cell with vacuum): from 21 s (12 atoms, 64 k-points, 5 steps) to 55 s (24 atoms, 40 k-points, 8 steps) on 16 vCPUs (AMD EPYC), summing to 2.8 min.", "r²SCAN single point, 3 runs (cell with vacuum): from 41 s (24 atoms, 84 k-points) to 46 s (42 atoms, 35 k-points) on 16 vCPUs (AMD EPYC), summing to 2.2 min.", "r²SCAN single point, 4 runs: from 15 s (6 atoms, 1,152 k-points) to 51 s (6 atoms, 1,428 k-points) on 4 vCPUs (AMD EPYC), summing to 2.6 min.", "r²SCAN single point with band energies (42 atoms, 35 k-points, bands at 14 k-points, cell with vacuum): 91 s on 16 vCPUs (AMD EPYC).", "r²SCAN relaxation in a fixed cell (24 atoms, 40 k-points, cell with vacuum, 6 steps): 2.1 min on 4 vCPUs (Intel Xeon Platinum 8488C).", "r²SCAN single point, 2 runs: 42 s (12 atoms, 672 k-points) and 2.0 min (24 atoms, 84 k-points, cell with vacuum) on 4 vCPUs (Intel Xeon).", "Together these used 3.7 vCPU-hours.", "These runs were for 5 cuts of its faces together."]}}